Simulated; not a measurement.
{"material": "amorphous Sn₄₇In₂₃Ga₂₀Zn₁₀ oxide", "family": "amorphous oxide semiconductors", "design": {"base": "Sn", "second": "Ga", "second_percent": 20, "third": "Zn", "third_percent": 10, "fourth": "In", "fourth_percent": 23}, "nominal_atomic_percent": {"Ga": 7.45, "In": 8.57, "O": 62.76, "Sn": 17.5, "Zn": 3.72}, "method": "One cell of this glass, which learned potentials quenched from the melt and DFT then relaxed. One cell's values scatter about the glass's. Springs kept the hot anions from pairing. So fast a quench leaves more disorder than a real glass has, and the composition may really crystallise or unmix. VASP then calculated the cells in r²SCAN+rVV10 at one k-point, without spin. A cell counts as relaxed if no force is over 0.15 eV/Å. A learned potential proposes how the ions follow a strain or a field, and directions in which it slides are pinned. That can leave one cell's modulus a fifth too high. The moduli are Voigt's averages, an upper bound. Neighbours are counted within 1.32 times the cation's usual distance to its three nearest anions, and their means are over the cations. The mean bond length averages each kind of bond's median. The formation energy is from the elements' crystals and molecules, whose runs had their own cutoff and k-meshes, with no correction. The electrons' responses are plain r²SCAN's. ε∞ is from our DFT code, by perturbation theory on a 3×3×3 mesh, with the cells as VASP had relaxed them. The ions' part of κ is VASP's, with Born charges from a finite field at one k-point. The spectrum is VASP's, of independent electrons on a 3×3×3 mesh, with the empty bands raised by HSE06's shift. Tauc's line is fitted where α is 30,000 to 200,000 per cm, and no gap is given where it ends well below the cells' lowest transitions. The index is at 633 nm, from our DFT code's ε∞, with that spectrum's dispersion.", "check_against_measurements": {"summary": "Against measurements on dense films and bulk glasses of oxides and oxynitrides, this method's mean error, and its root-mean-square error in a change, were: density 1% low and 5% (45 cases); Young's modulus 18% low and 21% (29 cases); index 1% high and 3% (34 cases); dielectric constant κ 3% low and 37% (76 cases); Tauc gap 13% low and 23% (31 cases, and 1 with no value). Over amorphous materials of all sorts, they were 1% high and 2% for 50 bond lengths, and 1% high and 13% for 53 coordination numbers. No formation energy or thermal conductivity was compared. Those cases had ε∞ from VASP's finite field at one k-point, so the index and κ with our DFT code's ε∞ haven't been compared with measurements.", "properties": {"density": {"bar": "met", "least_change_taken_as_resolved": "12%"}, "Young's modulus": {"bar": "missed, with an error in a change of 21% (23% among films), against a bar of 11% and 64% for predicting no change", "least_change_taken_as_resolved": "26%"}, "refractive index": {"bar": "missed, with an error in a change of 4.1% among films, against a bar of 3.5% and 19% for predicting no change", "least_change_taken_as_resolved": "7%"}, "dielectric constant κ": {"bar": "missed, with an error in a change of 37% (45% among films), against a bar of 15% and 90% for predicting no change", "least_change_taken_as_resolved": "57%"}, "mean bond length": {"bar": "missed, with an error in a change of 2.7% among films, against a bar of 2% and 22% for predicting no change", "least_change_taken_as_resolved": "4%"}, "mean coordination number": {"bar": "missed, with an error in a change of 13% (15% among films), against a bar of 10% and 69% for predicting no change", "least_change_taken_as_resolved": "17%"}}}, "atoms_in_the_cell": {"Ga": 8, "In": 8, "O": 62, "Sn": 17, "Zn": 4}, "density_g_per_cm3": 6.341, "youngs_modulus_gpa": 115.197, "mean_coordination": 5.324, "mean_bond_length_angstrom": 2.041, "formation_energy_ev_per_atom": -1.783, "static_dielectric_constant": 14.557, "refractive_index": 2.126, "bulk_modulus_gpa": 116.391, "shear_modulus_gpa": 43.143, "electronic_dielectric_constant": 4.269, "hse06_gap_between_levels_at_gamma_ev": 2.114, "failures": [], "structure_from_the_learned_potential": {"cubic_cell_side_angstrom": 10.772, "positions_angstrom": {"Ga": [[7.141, 2.061, 4.59], [5.682, 4.454, 9.725], [3.28, 7.549, 6.506], [1.746, 0.059, 7.907], [2.589, 3.446, 3.804], [7.247, 6.544, 2.92], [8.992, 4.198, 3.484], [8.964, 6.621, 5.347]], "In": [[10.476, 8.24, 10.202], [7.003, 1.869, 7.42], [3.786, 8.192, 3.178], [9.188, 5.294, 0.464], [7.292, 9.496, 5.022], [3.566, 0.413, 5.152], [5.175, 4.812, 5.068], [3.583, 2.76, 7.335]], "O": [[3.114, 3.867, 8.947], [5.882, 10.63, 9.391], [5.625, 2.707, 8.869], [10.617, 6.771, 0.857], [1.693, 8.721, 10.026], [2.602, 6.739, 2.058], [6.067, 1.81, 3.139], [7.532, 7.417, 4.499], [6.392, 9.094, 6.895], [6.798, 7.842, 9.457], [0.665, 3.916, 7.293], [3.51, 9.51, 6.422], [5.449, 7.108, 2.443], [4.131, 8.433, 0.105], [10.696, 1.05, 2.541], [9.476, 6.013, 3.197], [10.763, 6.863, 5.749], [2.069, 5.736, 10.533], [0.817, 3.065, 4.52], [7.2, 1.016, 0.606], [1.521, 5.366, 3.95], [1.757, 0.958, 0.688], [6.132, 5.25, 8.072], [4.203, 4.438, 3.068], [9.278, 4.728, 5.373], [4.357, 7.971, 8.206], [5.145, 9.857, 3.813], [9.354, 9.251, 5.742], [0.84, 9.354, 7.162], [7.661, 6.618, 1.146], [0.215, 0.547, 8.795], [4.698, 5.899, 10.596], [8.104, 6.588, 7.043], [7.086, 4.687, 3.305], [3.124, 1.66, 3.609], [3.342, 3.917, 5.571], [2.426, 7.849, 4.842], [4.923, 1.087, 6.83], [7.958, 10.318, 3.221], [8.23, 0.499, 8.529], [2.25, 6.535, 7.88], [4.505, 0.471, 1.04], [0.005, 8.503, 3.276], [7.568, 4.58, 10.095], [1.144, 10.66, 4.593], [6.384, 3.296, 5.756], [6.721, 9.272, 0.96], [9.768, 3.742, 1.729], [8.62, 3.157, 7.806], [10.051, 5.696, 9.2], [3.242, 10.732, 9.061], [10.023, 1.203, 6.448], [1.992, 3.619, 1.844], [9.112, 8.833, 8.805], [8.836, 2.429, 4.0], [4.921, 6.695, 5.941], [2.574, 9.519, 2.137], [7.362, 0.687, 5.738], [9.461, 9.741, 0.471], [5.04, 3.456, 0.543], [2.272, 1.31, 6.686], [0.241, 3.249, 9.994]], "Sn": [[5.945, 7.508, 0.461], [0.517, 4.827, 5.563], [8.329, 5.007, 8.251], [4.817, 10.062, 7.83], [2.909, 10.131, 0.253], [3.342, 5.012, 1.257], [0.481, 2.46, 1.051], [0.62, 6.688, 2.686], [1.277, 4.737, 8.981], [5.497, 1.563, 10.491], [10.517, 1.411, 4.582], [7.793, 10.005, 10.089], [6.227, 7.217, 7.583], [9.697, 10.258, 7.504], [3.055, 7.262, 9.62], [0.589, 8.795, 5.218], [6.235, 10.767, 2.249]], "Zn": [[5.828, 3.509, 2.323], [1.892, 0.428, 2.716], [10.338, 2.305, 8.194], [9.638, 9.945, 2.339]]}}, "structure_relaxed_by_dft": {"cubic_cell_side_angstrom": 10.753, "positions_angstrom": {"Ga": [[7.123, 2.059, 4.581], [5.652, 4.452, 9.688], [3.258, 7.53, 6.498], [1.745, 0.054, 7.9], [2.581, 3.453, 3.801], [7.238, 6.534, 2.914], [8.99, 4.191, 3.487], [8.961, 6.619, 5.33]], "In": [[10.454, 8.201, 10.148], [6.987, 1.86, 7.408], [3.788, 8.177, 3.181], [9.166, 5.275, 0.447], [7.267, 9.477, 5.001], [3.559, 0.417, 5.149], [5.156, 4.812, 5.067], [3.58, 2.757, 7.33]], "O": [[3.12, 3.872, 8.945], [5.876, 10.613, 9.376], [5.601, 2.699, 8.85], [10.591, 6.756, 0.855], [1.691, 8.699, 9.997], [2.617, 6.721, 2.056], [6.044, 1.807, 3.13], [7.495, 7.404, 4.505], [6.375, 9.082, 6.879], [6.774, 7.82, 9.429], [0.664, 3.893, 7.294], [3.488, 9.496, 6.411], [5.44, 7.09, 2.435], [4.131, 8.428, 0.105], [10.678, 1.041, 2.524], [9.462, 6.029, 3.229], [0.009, 6.849, 5.766], [2.063, 5.723, 10.53], [0.799, 3.057, 4.512], [7.18, 1.041, 0.597], [1.513, 5.351, 3.941], [1.768, 0.969, 0.663], [6.098, 5.235, 8.024], [4.207, 4.436, 3.075], [9.269, 4.713, 5.388], [4.339, 7.951, 8.193], [5.145, 9.837, 3.808], [9.335, 9.222, 5.717], [0.838, 9.323, 7.158], [7.655, 6.601, 1.132], [0.205, 0.528, 8.795], [4.688, 5.902, 10.567], [8.09, 6.59, 7.029], [7.088, 4.674, 3.301], [3.124, 1.664, 3.611], [3.315, 3.936, 5.583], [2.418, 7.83, 4.824], [4.913, 1.081, 6.819], [7.961, 10.303, 3.21], [8.22, 0.502, 8.516], [2.23, 6.509, 7.873], [4.494, 0.462, 1.044], [0.011, 8.491, 3.267], [7.544, 4.572, 10.057], [1.157, 10.64, 4.598], [6.359, 3.294, 5.751], [6.72, 9.258, 0.955], [9.778, 3.756, 1.738], [8.601, 3.144, 7.796], [10.034, 5.699, 9.169], [3.25, 10.721, 9.054], [9.999, 1.192, 6.434], [1.993, 3.613, 1.839], [9.072, 8.801, 8.773], [8.821, 2.416, 3.991], [4.903, 6.699, 5.914], [2.564, 9.498, 2.14], [7.348, 0.676, 5.728], [9.457, 9.716, 0.453], [5.014, 3.464, 0.549], [2.256, 1.32, 6.679], [0.238, 3.254, 9.981]], "Sn": [[5.942, 7.496, 0.459], [0.531, 4.815, 5.571], [8.315, 4.998, 8.215], [4.81, 10.038, 7.818], [2.898, 10.104, 0.257], [3.355, 4.992, 1.258], [0.486, 2.458, 1.051], [0.633, 6.68, 2.672], [1.279, 4.735, 8.969], [5.464, 1.561, 10.473], [10.494, 1.395, 4.57], [7.782, 9.986, 10.064], [6.211, 7.203, 7.555], [9.675, 10.231, 7.483], [3.056, 7.239, 9.616], [0.592, 8.776, 5.211], [6.236, 0.0, 2.243]], "Zn": [[5.844, 3.512, 2.314], [1.898, 0.442, 2.708], [10.312, 2.286, 8.2], [9.637, 9.911, 2.323]]}}, "run_times": ["r²SCAN response to a field in our DFT code, 4 runs (99 to 102 atoms): 29 to 35 s each on one H100."]}